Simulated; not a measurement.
{"formula": "AgCu2O2(SO4)2", "space_group": "C2/m", "property": "lattice thermal conductivity", "of": {"temperature_K": 300}, "method": {"name": "harmonic phonons by finite displacements in r²SCAN", "program": "Our DFT code for the forces and phonopy 4.13 for the interpolation, with our own scripts for the force constants and sums", "known_error": "In our tests of r²SCAN, 11 of 136 crystals with a measured structure had an imaginary mode, and in 7 crystals whose lowest mode was at 20i to 73i cm⁻¹, VASP's lay within 9 cm⁻¹ of it."}, "notes": ["The electrons are smeared by 0.15 eV, which weakens any anomaly that comes from the Fermi surface.", "The k-points can move a metal's low modes far: in our tests a denser mesh raised one by half in one metal, and made a large imaginary one real in another.", "The spectrum is that of this magnetic state, and weak moments that the real metal lacks could hide an instability.", "Wavevectors q are in the reciprocal axes of the conventional cell.", "The remaining notes are on the crystal's structure and ground state.", "r²SCAN binds monovalent Cu in oxides too weakly against divalent Cu and the metal, by about 0.1 eV for each Cu atom in our test against measurement. So it makes Cu₂O unstable against CuO and Cu, though the real one is stable.", "Without a U, r²SCAN can turn an insulating oxide or halide with moments into a metal.", "r²SCAN can give a metal moments that are too large, or that the real one lacks, and can choose the wrong order."], "caution": "Some of these results are doubtful; see the notes after them.", "values": {"conductivity_W_per_m_K": null}, "structure": {"cell": {"a": 8.705, "b": 5.9, "c": 7.951, "beta": 119.39}, "sites": [["Ag", "2a", 0, 0, 0], ["Cu", "4f", 0.25, 0.25, 0.5], ["S", "4i", 0.4255, 0, 0.208], ["O", "4i", 0.1628, 0, 0.545], ["O", "4i", 0.306, 0, 0.0026], ["O", "4i", 0.3355, 0, 0.3222], ["O", "8j", 0.0421, 0.2905, 0.2568]], "relaxed_in": "r²SCAN", "starting_structure": "a calculated one from the Materials Project"}, "ground_state": {"method": "r²SCAN", "program": "our DFT code", "energy_above_hull_meV_per_atom": 147, "magnetic_order": "ferromagnetic", "kind_of_order_is_decided_in_this_method": false}, "notes_on_the_results": {"notes": ["No conductivity was calculated, since the Boltzmann equation needs every phonon to be real.", "There are imaginary modes at 2 of the 6 wavevectors that were calculated. The lowest calculated mode is 59i cm⁻¹ at q = (0, 0, 1/2). It has 50% of its kinetic energy on O and 41% on Cu. O moves furthest. So in r²SCAN the crystal would distort at 0 K, but that functional can invent such a mode in a magnetic metal. In our test it gave a stable ferromagnet (hcp Co) a mode of about 250i cm⁻¹ in two codes, where PBEsol has a real one at 266 cm⁻¹.", "The remaining notes are on the crystal's structure and ground state.", "The magnetic order is undecided, since the lowest states are too close to rank with confidence."]}, "run_times": {"this_property": ["Our DFT code, r²SCAN single point, 210 runs (spin-polarised): from 20 s (15 atoms, 256 k-points) to 3.9 min (30 atoms, 240 k-points) on 16 vCPUs (AMD EPYC), summing to 6.1 h.", "phonopy, phonon spectrum and thermal properties from given force constants (15 atoms): 3 s on 4 vCPUs (AMD EPYC).", "phonopy, phonon density of states from given force constants (15 atoms): 2 s on 4 vCPUs (AMD EPYC).", "Together these used 98 vCPU-hours."]}}